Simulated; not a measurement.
{"material": "PbTiO₃/Ba₀.₅Pb₀.₅Sn₀.₂₅Ti₀.₇₅O₃ on PbTiO₃(001)", "family": "junctions of perovskite oxides", "design": {"substrate": "PbTiO3", "face": "001", "first": "PbTiO3", "second": "Ba0.5Pb0.5Sn0.25Ti0.75O3"}, "junction": "PbTiO₃/Ba₀.₅Pb₀.₅Sn₀.₂₅Ti₀.₇₅O₃ on PbTiO₃(001)", "structure": "perovskite", "substrate": "PbTiO₃", "face": "(001)", "method": {"program": "dft", "version": "0.2.0 for most permittivities and relaxations of superlattices", "settings": "PAW at 520 eV. Each layer is relaxed in r²SCAN as a strained bulk crystal. Its band edges are those of a dielectric-dependent hybrid, which is PBE0 with its share of exact exchange set once to the inverse of the layer's electronic permittivity in r²SCAN. r²SCAN adds the shifts from a finer k-mesh and from spin–orbit coupling. The potentials at the atoms of an r²SCAN superlattice line up the two layers, whose middles are held while the interfaces relax, and the barriers are the mean of its two interfaces'."}, "check_against_measurements": {"summary": "The barrier for holes was compared with five measured junctions (Schafranek et al., 2011; Treske et al., 2015; Baniecki et al., 2017; Kim et al., 2019; Hoffmann et al., 2026), which are too few for a verdict. Two of the five are photoemission values that their authors think 0.3 and 0.4 eV too small, and two more junctions were left out since laboratories disagree. Its mean error was 0.58 eV in a value, more than the measured values' mean size of 0.34 eV, and 0.43 eV in a change between two junctions, which beats predicting no change (0.73 eV) only through one of the five. Two barriers calculated as 1.1 eV were measured as 0.16 and 0.30 eV, and one calculated as −0.54 eV as 0.15 eV. HSE06, which hadn't been chosen beforehand, did better on the same five, with 0.37 eV in a value and 0.16 eV in a change. The barrier for electrons did worse than predicting no change, with a mean error of 1.2 eV on six junctions, whose values were derived from valence offsets and gaps, or from tunnelling fits that their authors call underestimates (Kim et al., 2017 and 2019; Cho et al., 2021). Alloys and the gaps are unchecked.", "properties": {"barrier for holes": {"bar": "missed, with too few cases, an error in a change of 0.43 eV, against a bar of 0.35 and 0.73 for predicting no change, and an error in a value of 0.58 eV, against a bar of 0.17", "least_change_taken_as_resolved": "0.75 eV"}}, "failed": {"barrier for electrons": "an error in a change of 0.83 eV, against a bar of 0.13 and 0.27 for predicting no change"}}, "warnings": "An alloy is one small ordered cell, the interfaces are undoped, and the atoms don't vibrate. Whether a layer could be grown, or would relax its strain, separate or take another structure, is untested. Each bulk layer keeps a centre of inversion, so a ferroelectric is calculated unpolarised. The superlattice's free planes can polarise. In five junctions with a titanate, barring their moves in the plane changed the r²SCAN line-up by up to 0.05 eV. Relaxed in the DFT code's r²SCAN, eleven alloys' lattice constants lay from 0.1% below to 0.8% above the interpolated ones, so an alloy's strains can be out by that much. Two B cations in equal amounts are in rock-salt order, whose gap may be far from a random alloy's. The layers share an AO plane at one interface and a BO₂ plane at the other, and the barriers are the mean of the two. Those planes leave no charge even where the cations' valences differ, so any electron gas is left out.", "definitions": "The barrier for electrons is the second layer's conduction edge less the first's, and that for holes is the first's valence edge less the second's. Of the four methods, the last is the result, and the only one that the check against measurements speaks of. The substrate only sets the lattice in the plane. Strain is positive under tension, against a lattice that in an alloy is interpolated linearly between calculated ones.", "barriers_from_the_first_layer_into_the_second_eV": {"r²SCAN": {"electrons": -0.145, "holes": 0.219}, "HSE06": {"electrons": -0.189, "holes": 0.276}, "dielectric-dependent hybrid": {"electrons": -0.067, "holes": 0.391}, "that hybrid with spin–orbit coupling": {"electrons": -0.047, "holes": 0.377}}, "calculated_alignment": "between straddling and staggered, as one barrier is under 0.1 eV", "layers": [{"material": "PbTiO₃", "is_an_ordered_model_of_an_alloy": false, "strains_along_the_cell_vectors_in_the_plane_percent": [0.0, 0.0], "principal_strains_in_the_plane_percent": [-0.0, -0.0], "strain_along_the_growth_percent": -0.04, "mean_bonds_A": {"Ti–O": 1.969}, "mean_B_O_B_angles_degrees": {"in the plane": 175.1, "across the plane": 173.2}, "electronic_permittivity_r2scan": 7.59, "share_of_exact_exchange": 0.132, "orbitals_of_the_edges_r2scan": {"valence": {"O 2p": 0.735, "Pb 6s": 0.264}, "conduction": {"Ti 3d": 0.999}}, "gap_eV": {"r²SCAN": 1.869, "HSE06": 2.681, "dielectric-dependent hybrid": 2.5, "that hybrid with spin–orbit coupling": 2.467}, "structure_before_relaxing_A": {"symbols": ["O", "O", "O", "O", "O", "O", "O", "O", "O", "O", "O", "O", "Ti", "Ti", "Ti", "Ti", "Pb", "Pb", "Pb", "Pb"], "cell": [[5.564, 0.0, 0.0], [0.0, 5.564, 0.0], [0.0, 0.0, 7.869]], "positions": [[1.2519, 1.5301, -0.196717], [4.0339, 1.2519, 0.196717], [1.5301, 4.3121, -0.196717], [4.3121, 4.0339, 0.196717], [0.278211, 0.0, 1.96725], [2.503789, 2.782, 1.96725], [1.2519, 1.5301, 4.131217], [4.0339, 1.2519, 3.737783], [1.5301, 4.3121, 4.131217], [4.3121, 4.0339, 3.737783], [-0.278211, 0.0, 5.90175], [3.060211, 2.782, 5.90175], [0.0, 0.0, 0.0], [2.782, 2.782, 0.0], [0.0, 0.0, 3.9345], [2.782, 2.782, 3.9345], [2.782, 0.0, 1.96725], [0.0, 2.782, 1.96725], [2.782, 0.0, 5.90175], [0.0, 2.782, 5.90175]]}, "structure_after_relaxing_A": {"symbols": ["O", "O", "O", "O", "O", "O", "O", "O", "O", "O", "O", "O", "Ti", "Ti", "Ti", "Ti", "Pb", "Pb", "Pb", "Pb"], "cell": [[5.564, 0.0, 0.0], [0.0, 5.564, 0.0], [0.0, 0.0, 7.865504]], "positions": [[1.386644, 1.395378, 7.780727], [4.168644, 1.386622, 0.084777], [1.395356, 4.177378, 7.780727], [4.177356, 4.168622, 0.084777], [0.11745, 0.000307, 1.966376], [2.66455, 2.782307, 1.966376], [1.386644, 1.395378, 4.017528], [4.168644, 1.386622, 3.847975], [1.395356, 4.177378, 4.017528], [4.177356, 4.168622, 3.847975], [5.44655, -0.000307, 5.899128], [2.89945, 2.781693, 5.899128], [-0.0, 0.0, 0.0], [2.782, 2.782, 0.0], [-0.0, 0.0, 3.932752], [2.782, 2.782, 3.932752], [2.786169, -0.000458, 1.966376], [-0.004169, 2.781542, 1.966376], [2.777831, 0.000458, 5.899128], [0.004169, 2.782458, 5.899128]]}}, {"material": "Ba₀.₅Pb₀.₅Sn₀.₂₅Ti₀.₇₅O₃", "is_an_ordered_model_of_an_alloy": true, "strains_along_the_cell_vectors_in_the_plane_percent": [-1.61, -1.61], "principal_strains_in_the_plane_percent": [-1.61, -1.61], "strain_along_the_growth_percent": 1.4, "mean_bonds_A": {"Sn–O": 2.041, "Ti–O": 1.969}, "mean_B_O_B_angles_degrees": {"in the plane": 179.3, "across the plane": 179.8}, "electronic_permittivity_r2scan": 6.06, "share_of_exact_exchange": 0.165, "orbitals_of_the_edges_r2scan": {"valence": {"O 2p": 0.739, "Pb 6s": 0.256}, "conduction": {"Ti 3d": 0.999}}, "gap_eV": {"r²SCAN": 1.943, "HSE06": 2.768, "dielectric-dependent hybrid": 2.824, "that hybrid with spin–orbit coupling": 2.797}, "structure_before_relaxing_A": {"symbols": ["O", "O", "O", "O", "O", "O", "O", "O", "O", "O", "O", "O", "Sn", "Ti", "Ti", "Ti", "Ba", "Pb", "Ba", "Pb"], "cell": [[5.564, 0.0, 0.0], [0.0, 5.564, 0.0], [0.0, 0.0, 8.07522]], "positions": [[1.2519, 1.5301, -0.20189], [4.0339, 1.2519, 0.20189], [1.5301, 4.3121, -0.20189], [4.3121, 4.0339, 0.20189], [0.278187, 0.0, 2.018805], [2.503813, 2.782, 2.018805], [1.2519, 1.5301, 4.2395], [4.0339, 1.2519, 3.83572], [1.5301, 4.3121, 4.2395], [4.3121, 4.0339, 3.83572], [-0.278187, 0.0, 6.056415], [3.060187, 2.782, 6.056415], [0.0, 0.0, 0.0], [2.782, 2.782, 0.0], [0.0, 0.0, 4.03761], [2.782, 2.782, 4.03761], [2.782, 0.0, 2.018805], [0.0, 2.782, 2.018805], [2.782, 0.0, 6.056415], [0.0, 2.782, 6.056415]]}, "structure_after_relaxing_A": {"symbols": ["O", "O", "O", "O", "O", "O", "O", "O", "O", "O", "O", "O", "Sn", "Ti", "Ti", "Ti", "Ba", "Pb", "Ba", "Pb"], "cell": [[5.564, 0.0, 0.0], [0.0, 5.564, 0.0], [0.000582, 0.000208, 8.108622]], "positions": [[1.418675, 1.435023, 8.10783], [4.134124, 1.42325, 0.000961], [1.430459, 4.140958, 8.107661], [4.145907, 4.129185, 0.000792], [0.002076, 0.000193, 2.087354], [2.776846, 2.782165, 2.05753], [1.381353, 1.400144, 4.055192], [4.185384, 1.402292, 4.0533], [1.379199, 4.161916, 4.055323], [4.183229, 4.164064, 4.05343], [5.562507, 1.5e-05, 6.021268], [2.787736, 2.782044, 6.051092], [0.0, 0.0, 0.0], [2.782, 2.782, 0.0], [0.000291, 0.000104, 4.054311], [2.782291, 2.782104, 4.054311], [2.783453, 4.1e-05, 2.049065], [0.007917, 2.781703, 2.094312], [2.78113, 0.000167, 6.059558], [-0.007334, 2.782505, 6.014311]]}}], "superlattice": {"thicknesses_A": {"Ba₀.₅Pb₀.₅Sn₀.₂₅Ti₀.₇₅O₃": 22.3, "PbTiO₃": 25.6}, "atoms_held": [1, 3, 6, 8, 11, 14, 17, 20, 23, 26, 29, 31, 34, 36, 39, 42, 45, 48, 51, 53, 56, 59, 63, 66, 70, 73, 76, 79, 82, 85, 89, 92, 95, 98, 102, 105, 108, 111, 115, 118], "structure_before_relaxing_A": {"symbols": ["O", "O", "O", "O", "O", "O", "O", "O", "O", "O", "O", "O", "O", "O", "O", "O", "O", "O", "O", "O", "O", "O", "O", "O", "O", "O", "O", "O", "O", "O", "O", "O", "O", "Sn", "Sn", "Sn", "Ti", "Ti", "Ti", "Ti", "Ti", "Ti", "Ti", "Ti", "Ba", "Ba", "Ba", "Pb", "Pb", "Pb", "Ba", "Ba", "Pb", "Pb", "Pb", "O", "O", "O", "O", "O", "O", "O", "O", "O", "O", "O", "O", "O", "O", "O", "O", "O", "O", "O", "O", "O", "O", "O", "O", "O", "O", "O", "O", "O", "O", "O", "O", "O", "O", "O", "O", "O", "O", "O", "Ti", "Ti", "Ti", "Ti", "Ti", "Ti", "Ti", "Ti", "Ti", "Ti", "Ti", "Ti", "Ti", "Pb", "Pb", "Pb", "Pb", "Pb", "Pb", "Pb", "Pb", "Pb", "Pb", "Pb", "Pb", "Pb"], "cell": [[5.564, 0.0, 0.0], [0.0, 5.564, 0.0], [0.001601, 0.000572, 47.861598]], "positions": [[1.419693, 1.435387, 47.860806], [1.418675, 1.435023, 8.10783], [1.419257, 1.435231, 16.216452], [4.134706, 1.423458, 8.109583], [4.135288, 1.423666, 16.218205], [1.431477, 4.141322, 47.860637], [1.430459, 4.140958, 8.107661], [1.431041, 4.141166, 16.216283], [4.146489, 4.129393, 8.109414], [4.147071, 4.129601, 16.218036], [0.002076, 0.000193, 2.087354], [0.002658, 0.000401, 10.195976], [0.00324, 0.000609, 18.304598], [2.776846, 2.782165, 2.05753], [2.777428, 2.782373, 10.166152], [2.77801, 2.782581, 18.274774], [1.381353, 1.400144, 4.055192], [1.381935, 1.400352, 12.163814], [1.382517, 1.40056, 20.272436], [4.185384, 1.402292, 4.0533], [4.185966, 1.4025, 12.161922], [4.186548, 1.402708, 20.270544], [1.379199, 4.161916, 4.055323], [1.379781, 4.162124, 12.163945], [1.380363, 4.162332, 20.272567], [4.183229, 4.164064, 4.05343], [4.183811, 4.164272, 12.162052], [4.184393, 4.16448, 20.270674], [5.562507, 5.564015, 6.021268], [5.563089, 0.000223, 14.12989], [2.787736, 2.782044, 6.051092], [2.788318, 2.782252, 14.159714], [2.7889, 2.78246, 22.268336], [-0.0, -0.0, -0.0], [0.000582, 0.000208, 8.108622], [0.001164, 0.000416, 16.217244], [2.782582, 2.782208, 8.108622], [2.783164, 2.782416, 16.217244], [0.000291, 0.000104, 4.054311], [0.000873, 0.000312, 12.162933], [0.001455, 0.00052, 20.271555], [2.782291, 2.782104, 4.054311], [2.782873, 2.782312, 12.162933], [2.783455, 2.78252, 20.271555], [2.783453, 4.1e-05, 2.049065], [2.784035, 0.000249, 10.157687], [2.784617, 0.000457, 18.266309], [0.007917, 2.781703, 2.094312], [0.008499, 2.781911, 10.202934], [0.009081, 2.782119, 18.311556], [2.78113, 0.000167, 6.059558], [2.781712, 0.000375, 14.16818], [5.556666, 2.782505, 6.014311], [5.557248, 2.782713, 14.122933], [5.55783, 2.782921, 22.231555], [1.388244, 1.39595, 24.18031], [1.388244, 1.39595, 32.045814], [1.388244, 1.39595, 39.911318], [4.170244, 1.387194, 24.349864], [4.170244, 1.387194, 32.215368], [4.170244, 1.387194, 40.080872], [4.168644, 1.386622, 0.084777], [1.396957, 4.17795, 24.18031], [1.396956, 4.17795, 32.045814], [1.396957, 4.17795, 39.911318], [4.178956, 4.169194, 24.349864], [4.178956, 4.169194, 32.215368], [4.178956, 4.169194, 40.080872], [4.177356, 4.168622, 0.084777], [0.119051, 0.000879, 26.231463], [0.119051, 0.000879, 34.096967], [0.119051, 0.000879, 41.962471], [2.66615, 2.782879, 26.231463], [2.66615, 2.782879, 34.096967], [2.66615, 2.782879, 41.962471], [1.388244, 1.39595, 28.282615], [1.388244, 1.39595, 36.148119], [1.388244, 1.39595, 44.013623], [4.170244, 1.387194, 28.113062], [4.170244, 1.387194, 35.978566], [4.170244, 1.387194, 43.84407], [1.396956, 4.17795, 28.282615], [1.396957, 4.17795, 36.148119], [1.396957, 4.17795, 44.013623], [4.178956, 4.169194, 28.113062], [4.178956, 4.169194, 35.978566], [4.178956, 4.169194, 43.84407], [5.44815, 5.564265, 22.298711], [5.448151, 5.564265, 30.164215], [5.448151, 5.564265, 38.029719], [5.448151, 5.564265, 45.895223], [2.90105, 2.782265, 30.164215], [2.90105, 2.782265, 38.029719], [2.90105, 2.782265, 45.895223], [0.001601, 0.000572, 24.265087], [0.001601, 0.000572, 32.130591], [0.001601, 0.000572, 39.996095], [2.7836, 2.782572, 24.265087], [2.7836, 2.782572, 32.130591], [2.7836, 2.782572, 39.996095], [2.782, 2.782, 0.0], [0.001601, 0.000572, 28.197839], [0.001601, 0.000572, 36.063343], [0.001601, 0.000572, 43.928847], [2.7836, 2.782572, 28.197839], [2.7836, 2.782572, 36.063343], [2.7836, 2.782572, 43.928847], [2.787769, 5.564114, 26.231463], [2.787769, 5.564114, 34.096967], [2.787769, 5.564114, 41.962471], [5.561432, 2.782114, 26.231463], [5.561432, 2.782114, 34.096967], [5.561432, 2.782114, 41.962471], [2.779432, 0.00103, 22.298711], [2.779431, 0.00103, 30.164215], [2.779432, 0.00103, 38.029719], [2.779432, 0.00103, 45.895223], [0.00577, 2.78303, 30.164215], [0.00577, 2.78303, 38.029719], [0.00577, 2.78303, 45.895223]]}, "structure_after_relaxing_A": {"symbols": ["O", "O", "O", "O", "O", "O", "O", "O", "O", "O", "O", "O", "O", "O", "O", "O", "O", "O", "O", "O", "O", "O", "O", "O", "O", "O", "O", "O", "O", "O", "O", "O", "O", "Sn", "Sn", "Sn", "Ti", "Ti", "Ti", "Ti", "Ti", "Ti", "Ti", "Ti", "Ba", "Ba", "Ba", "Pb", "Pb", "Pb", "Ba", "Ba", "Pb", "Pb", "Pb", "O", "O", "O", "O", "O", "O", "O", "O", "O", "O", "O", "O", "O", "O", "O", "O", "O", "O", "O", "O", "O", "O", "O", "O", "O", "O", "O", "O", "O", "O", "O", "O", "O", "O", "O", "O", "O", "O", "O", "Ti", "Ti", "Ti", "Ti", "Ti", "Ti", "Ti", "Ti", "Ti", "Ti", "Ti", "Ti", "Ti", "Pb", "Pb", "Pb", "Pb", "Pb", "Pb", "Pb", "Pb", "Pb", "Pb", "Pb", "Pb", "Pb"], "cell": [[5.564, 0.0, 0.0], [0.0, 5.564, 0.0], [0.001601, 0.000572, 47.861598]], "positions": [[1.318446, 1.537998, 47.920818], [1.418675, 1.435023, 8.10783], [1.4248, 1.426499, 16.211891], [4.134706, 1.423458, 8.109583], [4.131149, 1.427865, 16.206775], [1.525644, 4.231074, 47.855649], [1.430459, 4.140958, 8.107661], [1.401067, 4.114848, 16.212638], [4.146489, 4.129393, 8.109414], [4.115916, 4.151328, 16.198993], [0.001578, -0.062504, 2.115455], [0.002658, 0.000401, 10.195976], [0.005326, -0.037104, 18.303569], [2.852752, 2.779964, 2.088083], [2.777428, 2.782373, 10.166152], [2.691528, 2.787523, 18.281761], [1.424659, 1.36994, 4.083215], [1.381935, 1.400352, 12.163814], [1.327372, 1.391469, 20.267383], [4.214465, 1.370477, 4.077006], [4.185966, 1.4025, 12.161922], [4.115895, 1.370751, 20.283441], [1.429607, 4.151041, 4.082349], [1.379781, 4.162124, 12.163945], [1.311457, 4.1373, 20.278095], [4.236215, 4.128536, 4.073375], [4.183811, 4.164272, 12.162052], [4.110497, 4.176937, 20.283811], [5.552175, 5.513577, 6.033952], [5.563089, 0.000223, 14.12989], [2.868146, 2.782293, 6.06795], [2.788318, 2.782252, 14.159714], [2.690446, 2.762793, 22.258255], [0.006771, 0.016479, 0.039466], [0.000582, 0.000208, 8.108622], [0.002333, 0.003396, 16.224779], [2.782582, 2.782208, 8.108622], [2.808305, 2.782223, 16.184414], [-0.061982, 0.037448, 4.078432], [0.000873, 0.000312, 12.162933], [0.097448, 0.015968, 20.291379], [2.669865, 2.795061, 4.075454], [2.782873, 2.782312, 12.162933], [2.917145, 2.790955, 20.254071], [2.753199, 0.013833, 2.073441], [2.784035, 0.000249, 10.157687], [2.820485, 0.006824, 18.272655], [-0.164256, 2.86807, 2.125895], [0.008499, 2.781911, 10.202934], [0.218815, 2.822777, 18.301606], [2.751779, 0.007196, 6.07628], [2.781712, 0.000375, 14.16818], [5.397067, 2.84008, 6.034593], [5.557248, 2.782713, 14.122933], [5.810722, 2.818337, 22.240476], [1.31561, 1.403155, 24.22892], [1.388244, 1.39595, 32.045814], [1.351131, 1.365946, 39.909585], [4.090869, 1.355875, 24.241595], [4.170244, 1.387194, 32.215368], [4.118883, 1.360804, 40.043717], [4.005299, 1.291271, 0.009197], [1.311738, 4.142951, 24.22301], [1.396956, 4.17795, 32.045814], [1.316173, 4.12436, 39.935899], [4.097032, 4.187965, 24.238997], [4.178956, 4.169194, 32.215368], [4.115514, 4.17103, 40.032856], [4.265464, 4.007636, 0.095992], [-0.074542, -0.008706, 26.210298], [0.119051, 0.000879, 34.096967], [-0.036361, -0.042567, 41.949137], [2.664157, 2.777436, 26.20747], [2.66615, 2.782879, 34.096967], [2.648422, 2.722539, 41.9508], [1.314393, 1.405874, 28.224298], [1.388244, 1.39595, 36.148119], [1.339309, 1.367064, 43.953039], [4.094896, 1.363069, 28.153019], [4.170244, 1.387194, 35.978566], [4.094308, 1.338371, 43.890878], [1.314353, 4.151172, 28.221965], [1.396957, 4.17795, 36.148119], [1.305442, 4.108267, 43.928079], [4.098849, 4.190438, 28.160352], [4.178956, 4.169194, 35.978566], [4.114145, 4.155999, 43.876213], [5.470115, 5.551636, 22.255502], [5.428251, 5.562747, 30.158615], [5.448151, 5.564265, 38.029719], [5.447208, 5.492145, 45.849378], [2.784242, 2.775751, 30.156474], [2.90105, 2.782265, 38.029719], [2.747688, 2.738728, 45.888572], [0.132402, 0.009234, 24.239852], [0.001601, 0.000572, 32.130591], [0.07758, 0.037169, 39.971278], [2.910031, 2.791278, 24.22233], [2.7836, 2.782572, 32.130591], [2.874126, 2.821431, 39.99119], [2.77906, 2.798344, 0.04206], [0.114625, 0.004717, 28.191791], [0.001601, 0.000572, 36.063343], [0.099116, 0.05015, 43.897183], [2.912604, 2.787604, 28.182721], [2.7836, 2.782572, 36.063343], [2.875179, 2.844404, 43.932268], [3.024582, 5.581998, 26.208537], [2.787769, 5.564114, 34.096967], [2.978776, 5.693983, 41.943572], [5.805814, 2.799308, 26.205943], [5.561432, 2.782114, 34.096967], [5.755303, 2.903982, 41.949067], [3.016184, 0.034847, 22.277132], [2.930443, 0.01147, 30.153229], [2.779432, 0.00103, 38.029719], [2.928949, 0.15065, 45.842977], [0.181957, 2.790166, 30.16557], [0.00577, 2.78303, 38.029719], [0.163043, 2.891886, 45.884293]]}}, "run_times": ["r²SCAN relaxation of a strained layer in the DFT code, 4 runs (20 atoms): 33 to 74 s each on 16 vCPUs (AMD EPYC, Intel Xeon).", "r²SCAN bands and permittivity of a strained layer in the DFT code, 2 runs (20 atoms): 86 to 102 s each on 16 vCPUs (AMD EPYC, Intel Xeon).", "r²SCAN, HSE06, dielectric-dependent hybrid and spin–orbit levels of a strained layer in the DFT code, 2 runs (20 atoms): 115 to 205 s each on 16 vCPUs (AMD EPYC).", "r²SCAN relaxation of the superlattice (120 atoms): 413 s on 16 vCPUs (AMD EPYC)."]}